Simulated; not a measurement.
{"subject": "Diffusion of one Mg adatom on W(110)", "series": ["Adatoms on W(110), in which the adatom changes", "Mg adatoms on metals' bcc (110) faces, in which the substrate's metal changes"], "substrate": "The cell has W₆₄ and one adatom, in 10.95 × 10.95 Å at 109°, and is 22.2 Å high. It was cut from the bcc crystal (a = 3.162 Å in r²SCAN+rVV10), with close-packed rows along x, and its lowest 32 atoms are held. The clean slab was relaxed in each semilocal method, also from one random shake, which found nothing lower by over 0.02 eV. No other reconstruction was tried, whatever the real face does.", "method": {"r²SCAN+rVV10": "Plane-wave PAW in the DFT code, with a cutoff of 450 eV (the middle of a smooth one), 3 × 3 k-points centred on Γ, Gaussian smearing of 0.15 eV extrapolated to zero, and a dipole correction. Sites and saddles were run without spin, unless a test of each found a lower magnetic state. Each site and saddle is converged to 0.03 eV/Å on DFT's own forces, and each saddle's DFT curvature along its path is negative or nearly zero, unless a doubt says otherwise. Forces had an SCF tolerance of 1e-6 eV an atom, which is looser than the default. Each energy had the default, and the program's search for lower electronic states.", "PBEsol": "Converged in the same way at its own lattice constant (-0.2%), with a cutoff of 420 eV. Its points began at r²SCAN+rVV10's, and it had no search of its own for other sites or paths.", "RPBE": "Converged in the same way at its own lattice constant (+1.1%), with a cutoff of 420 eV. Its points began at r²SCAN+rVV10's, and it had no search of its own for other sites or paths.", "search": "The learned potential PET-MAD-S v1.6.0, corrected to this case's 12 r²SCAN+rVV10 points, proposed the structures. From 6 unlike places it found 1 site and traced 2 paths between sites, and 2 exchanges with one surface atom, of which DFT followed the lowest if it came within about 0.6 eV of the hops. Every energy here is DFT's, but which sites a saddle joins, and the stability of each point in other directions, rest on that corrected potential. An exchange that DFT didn't follow can still end far below the adatom's lowest site.", "left_out": "The energies have no zero-point or thermal part, and no spin–orbit coupling. The cell is neutral, and the surface has no defects but those named."}, "known_errors": ["Against 87 measured barriers on flat faces, mostly of metals, r²SCAN+rVV10's median error is 26% (0.08 eV), more often too high than too low, which misses our mark of 20%. Between cases that share an adatom or a substrate and differ by over 0.1 eV, it has the right order in 169 of 186 pairs, with a mean error of 47% of the mean difference. The measurements have errors too, and those of different laboratories sometimes differ severalfold. On the 67 that all three have, the median errors are 25% in r²SCAN+rVV10, 26% in PBEsol and 19% in RPBE.", "Against 26 measured adsorption energies of metal atoms, nearly all on metals, r²SCAN+rVV10's median error is 26% (0.53 eV; always guessing the measured median gives 15%), and it binds too strongly in 21. That misses our mark of 10%.", "A harder search from other starts, begun on another potential, was made for 24 random cases of this sort. It changed none of 31 barriers by over 0.03 eV, and 2 more had a value in only one of the searches. Rearranged structures are only met by chance, and it met one over 0.1 eV below the usual search's lowest in 1 of those cases. In one its lowest site was 1.6 eV (20%) higher.", "In 15 random cases on flat metals, two more layers with a finer k-mesh and more vacuum changed barriers by a mean of 0.01 eV (2% of their mean size) and at most 0.03 eV, and adsorption energies by a mean of 0.04 eV (1% or less of their mean size) and at most 0.14 eV. In 1 case the larger cell gave no barrier. In one more the two cells' lowest sites were unlike structures, 2.8 eV apart.", "In 11 random cases on flat metals, a wider cell changed barriers by a mean of 0.01 eV (3% of their mean size) and at most 0.07 eV, and adsorption energies by a mean of 0.04 eV (1% of their mean size) and at most 0.11 eV. In one more the two cells' lowest sites were unlike structures, 1.1 eV apart."], "meanings": "An adsorption energy is from the clean slab and the free atom, and is negative where the atom binds. A barrier for hopping is the highest saddle on the lowest route that was found from the adatom's lowest site to a copy of it, less that site's energy. A structure counts as rearranged, and not as a site, if an atom of the slab has left its place, or if the adatom lies over 2 Å below where it would touch the slab from above (by covalent radii).", "energies_eV": {"barrier for hopping, in the easiest direction": {"r²SCAN+rVV10": 0.25, "PBEsol": 0.241, "RPBE": 0.223}, "adsorption energy": {"r²SCAN+rVV10": -2.448, "PBEsol": -2.294, "RPBE": -1.79}}, "agreement_between_methods": ["The barrier for hopping spans 0.027 eV among these 3 methods, or 11% of their mean size.", "The adsorption energy spans 0.658 eV among these 3 methods, or 30% of their mean size.", "They agree on the sign of each energy that more than one of them gives."], "rates_per_second": {"about": "At 25, 100, 250 and 400 °C, for crossing one copy of that saddle from the site that its barrier counts from, by transition-state theory with no tunnelling or recrossing. Every method takes r²SCAN+rVV10's prefactors, which treat the adatom alone, on a held slab, as a quantum harmonic oscillator. The prefactors haven't been checked against measurements, and an error of 0.1 eV in a barrier changes a rate 49-fold at 25 °C and 5.6-fold at 400 °C.", "hopping, in the easiest direction": {"prefactor": "3.3e12, 3.3e12, 3.3e12, 3.2e12 (from vibrations of 2.5, 4.3 and 7.8 THz at the site, and 3.3 and 7.7 THz across the saddle)", "r²SCAN+rVV10": "2.0e8, 1.4e9, 1.3e10, 4.4e10", "PBEsol": "2.8e8, 1.8e9, 1.6e10, 5.1e10", "RPBE": "5.6e8, 3.2e9, 2.3e10, 6.9e10", "fastest_over_slowest": "2.9, 2.3, 1.8, 1.6"}}, "routes_in_r²SCAN+rVV10": {"barrier for hopping, in the easiest direction": "Routes of this height span the whole plane. On the corrected potential one of them has 1 move, of 2.7 Å, and advances by (-2.7, 0.0) Å."}, "sites_and_saddles_in_r²SCAN+rVV10": {"lowest site": {"place": "a long bridge (the lattice's own site)", "nearest_neighbours_A": "2 W at 2.77, 1 W at 3.12, 1 W at 3.13", "height_over_the_clean_slab's_outermost_atom_A": 2.23, "most_displaced_atom_of_the_slab": "W, by 0.04 Å", "adatom's_Bader_charge_e": 1.17, "adatom's_Hirshfeld_moment_muB": 0.0, "change_in_the_work_function_eV": -0.74, "atoms_around_the_adatom_A": "Mg 0.00 0.00 0.00; W -0.94 -1.32 -2.25; W 0.93 1.32 -2.25; W 1.81 -1.28 -2.20; W -1.82 1.29 -2.20; W 0.00 0.00 -4.40"}, "saddle of the hop": {"energy_over_the_lowest_site_eV": 0.25, "place": "a short bridge", "nearest_neighbours_A": "2 W at 2.76", "height_over_the_clean_slab's_outermost_atom_A": 2.36, "most_displaced_atom_of_the_slab": "W, by 0.04 Å", "adatom's_Bader_charge_e": 1.08, "adatom's_Hirshfeld_moment_muB": 0.0, "change_in_the_work_function_eV": -0.83, "adatom's_rough_share_of_the_motion_along_the_path": 0.99, "atoms_around_the_adatom_A": "Mg 0.00 0.00 0.00; W 1.40 0.00 -2.38; W -1.41 0.00 -2.38; W -0.44 -2.56 -2.34; W 0.44 2.56 -2.34; W 2.29 -2.57 -2.34; W -2.29 2.57 -2.34"}}, "clean_surface": {"work_function_eV": {"r²SCAN+rVV10": 4.98, "PBEsol": 4.91, "RPBE": 4.67}, "top_layer's_d_band_centre_from_the_Fermi_level_eV": {"r²SCAN+rVV10": {"W": 0.0}}}, "free_atom": {"moment_muB": {"r²SCAN+rVV10": 0.0, "PBEsol": 0.0, "RPBE": 0.0}}, "run_times": ["r²SCAN+rVV10 relaxation of a bulk metal in the DFT code (1 atoms): 9 s on 8 vCPUs (AMD EPYC).", "r²SCAN+rVV10 relaxation of a clean slab (64 atoms): 432 s on 16 vCPUs (AMD EPYC).", "search for sites and paths on the learned potential PET-MAD-S v1.6.0 (65 atoms): 209 s on 8 vCPUs (AMD EPYC).", "r²SCAN+rVV10 single points that steer the search in the DFT code, 2 runs (65 atoms): 136 to 296 s each on 16 vCPUs (AMD EPYC, AMD EPYC 9755).", "search for sites and paths on the learned potential PET-MAD-S v1.6.0, corrected to the DFT points so far, 2 runs (65 atoms): 187 to 356 s each on 8 vCPUs (AMD EPYC).", "r²SCAN+rVV10 points that settle a minimum, and its search for lower states, in the DFT code (65 atoms): 512 s on 16 vCPUs (AMD EPYC).", "r²SCAN+rVV10 points that settle a saddle, and its search for lower states, in the DFT code (65 atoms): 764 s on 16 vCPUs (Intel Xeon).", "r²SCAN+rVV10 single point of a clean slab, with the search for lower states, in the DFT code (64 atoms): 322 s on 16 vCPUs (AMD EPYC).", "r²SCAN+rVV10 states of a free atom in the DFT code (1 atoms): 36 s on 8 vCPUs (AMD EPYC).", "r²SCAN+rVV10 single points for the adatom's vibrations in the DFT code, 2 runs (65 atoms): 310 to 390 s each on 16 vCPUs (AMD EPYC 9755).", "PBEsol relaxation of a bulk metal in the DFT code (1 atoms): 8 s on 8 vCPUs (AMD EPYC).", "PBEsol relaxation of a clean slab, 2 runs (64 atoms): 22 to 196 s each on 16 vCPUs (AMD EPYC).", "PBEsol single point of a clean slab, with the search for lower states, in the DFT code (64 atoms): 198 s on 16 vCPUs (AMD EPYC).", "PBEsol states of a free atom in the DFT code (1 atoms): 6 s on 8 vCPUs (AMD EPYC).", "PBEsol points that settle a minimum, and its search for lower states, in the DFT code (65 atoms): 200 s on 16 vCPUs (AMD EPYC).", "PBEsol points that settle a saddle, and its search for lower states, in the DFT code (65 atoms): 196 s on 16 vCPUs (AMD EPYC).", "RPBE relaxation of a bulk metal in the DFT code (1 atoms): 7 s on 8 vCPUs (AMD EPYC).", "RPBE relaxation of a clean slab, 2 runs (64 atoms): 18 to 209 s each on 16 vCPUs (AMD EPYC).", "RPBE single point of a clean slab, with the search for lower states, in the DFT code (64 atoms): 231 s on 16 vCPUs (AMD EPYC).", "RPBE states of a free atom in the DFT code (1 atoms): 7 s on 8 vCPUs (AMD EPYC).", "RPBE points that settle a minimum, and its search for lower states, in the DFT code (65 atoms): 280 s on 16 vCPUs (AMD EPYC).", "RPBE points that settle a saddle, and its search for lower states, in the DFT code (65 atoms): 219 s on 16 vCPUs (AMD EPYC)."]}